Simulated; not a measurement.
{"formula": "SrO", "space_group": "P6_3/mmc", "property": "lattice thermal conductivity", "of": {"temperature_K": 600}, "method": {"name": "the phonons' Boltzmann equation with three-phonon, four-phonon and isotope scattering, and wave-like tunnelling between branches, on forces from r²SCAN", "program": "The DFT code, phono3py 4.13 and FourPhonon 1.3, with our own scripts for the force constants", "known_error": "In our test of r²SCAN near 300 K on 7 crystals with such strongly damped phonons, it was typically a factor of 1.4 from the measured value, and mostly too low."}, "notes": ["The conductivity is a mean over directions, for the perfect lattice as it is at 0 K, whether or not that survives to this temperature.", "The force constants were fitted to the forces in 44 randomly displaced supercells, with Born charges found by perturbation theory with r²SCAN.", "The strongest bonds set the cubic forces' share, which says little of a loosely held atom.", "The carriers' medians are weighted by the heat that each mode carries, and that of the free path needn't be the product of the other two. These medians follow whichever modes still carry the heat, so more scattering can raise them.", "Branches are counted from the lowest at each wavevector.", "The phonons' mesh has 147 wavevectors, and a listed mode's share of the heat is that of all its equivalent wavevectors together. The modes nearest Γ also stand for the longer waves that the mesh misses, so their shares, and those of the lowest frequencies, depend on the mesh.", "Tunnelling between branches is in the conductivity, and is left out of the shares of the heat and of the medians.", "An element's sites are numbered in the order in which the structure lists them.", "Wavevectors q are in the reciprocal axes of the conventional cell.", "The remaining notes are on the crystal's structure and ground state.", "The gap in r²SCAN is typically 20 to 30% too narrow, by our tests."], "caution": "Some of these results are doubtful; see the notes after them.", "values": {"conductivity_W_per_m_K": 3.5, "conductivity_by_axis_W_per_m_K": null, "isotopically_pure_conductivity_W_per_m_K": 3.5, "conductivity_in_100_nm_grains_W_per_m_K": 2.9, "frequency_below_which_heat_is_carried_in_100_nm_grains_cm-1": {"50%": 86, "90%": 188}, "percent_of_heat_by_the_lowest_three_branches_in_100_nm_grains": 17, "lattice_thermal_diffusivity_mm2_per_s": 1.5, "isochoric_heat_capacity_MJ_per_m3_K": 2.35, "heat_carriers": {"median_free_path_nm": 14, "median_speed_km_per_s": 2.9, "median_lifetime_ps": 3.3, "percent_of_heat_capacity_that_carries_half_the_heat": 1.3}, "frequency_below_which_heat_is_carried_cm-1": {"50%": 85, "90%": 169}, "percent_of_heat_by_frequency_cm-1": {"0 to 25": 5, "25 to 50": 25, "50 to 75": 14, "75 to 100": 24, "100 to 125": 9, "125 to 150": 8, "150 to 175": 5, "175 to 200": 4, "200 to 225": 1, "225 to 250": 0, "over 250": 5}, "percent_of_heat_by_branch": {"1": 5, "2": 10, "3": 3, "4": 4, "5": 6, "6": 2, "7 to 96": 71}, "modes_that_carry_the_most_heat": [{"branch": 8, "at": "q = (0, 0, 1/3)", "equivalent_wavevectors": 2, "frequency_cm-1": 28, "speed_km_per_s": 6.2, "lifetime_ps": 57, "percent_of_heat": 8.5}, {"branch": 15, "at": "q = (1/7, 0, 1/3)", "equivalent_wavevectors": 12, "frequency_cm-1": 85, "speed_km_per_s": 5.2, "lifetime_ps": 3.4, "percent_of_heat": 6.6}, {"branch": 2, "at": "q = (1/7, 0, 1/3)", "equivalent_wavevectors": 12, "frequency_cm-1": 48, "speed_km_per_s": 2.9, "lifetime_ps": 9.4, "percent_of_heat": 5.6}, {"branch": 5, "at": "q = (0, 0, 1/3)", "equivalent_wavevectors": 2, "frequency_cm-1": 14, "speed_km_per_s": 6.2, "lifetime_ps": 240, "percent_of_heat": 3.6}, {"branch": 2, "at": "q = (1/7, 0, 0)", "equivalent_wavevectors": 6, "frequency_cm-1": 48, "speed_km_per_s": 2.9, "lifetime_ps": 10, "percent_of_heat": 3.2}, {"branch": 14, "at": "q = (1/7, 0, 0)", "equivalent_wavevectors": 6, "frequency_cm-1": 85, "speed_km_per_s": 5.1, "lifetime_ps": 3.2, "percent_of_heat": 3.1}, {"branch": 1, "at": "q = (1/7, 0, 1/3)", "equivalent_wavevectors": 12, "frequency_cm-1": 46, "speed_km_per_s": 2.8, "lifetime_ps": 4.8, "percent_of_heat": 2.8}, {"branch": 15, "at": "q = (0, 0, 1/3)", "equivalent_wavevectors": 2, "frequency_cm-1": 56, "speed_km_per_s": 6.0, "lifetime_ps": 16, "percent_of_heat": 2.4}], "heat_capacity_weighted_anharmonic_linewidth_percent_of_frequency": 6.8, "cubic_forces_at_classical_thermal_displacements_percent_of_harmonic": 22, "four_phonon_percent_of_heat_carrying_phonons_scattering": 15, "tunnelling_percent_of_conductivity": 17}, "structure": {"cell": {"a": 3.609, "c": 48.526}, "sites": [["Sr", "2a", 0, 0, 0], ["Sr", "2c", "1/3", "2/3", 0.25], ["Sr", "4e", 0, 0, 0.1254], ["Sr", "4f", "1/3", "2/3", 0.0627], ["Sr", "4f", "1/3", "2/3", 0.6873], ["O", "4e", 0, 0, 0.2181], ["O", "4f", "1/3", "2/3", 0.1564], ["O", "4f", "1/3", "2/3", 0.5309], ["O", "4f", "1/3", "2/3", 0.5946]], "relaxed_in": "r²SCAN", "starting_structure": "a guess, made by putting other elements into another crystal's structure, and relaxing or resizing it with learned potentials"}, "ground_state": {"method": "r²SCAN", "program": "dft", "energy_above_hull_meV_per_atom": 37, "magnetic_order": "none"}, "notes_on_the_results": {"notes": ["The values by direction aren't settled, since the mesh of phonons is too coarse for them.", "The conductivity would be 16% higher without four-phonon scattering, and unchanged in the relaxation-time approximation.", "Our own correction for the longest sound waves, which phono3py's mesh samples poorly, has taken 14% off the conductivity.", "The grains' walls are taken to scatter every phonon. The conductivity in grains includes 0.58 W/(m K) of tunnelling, which was calculated again with the walls' scattering added to the modes' widths.", "Tunnelling isn't calculated again for the mean values without four-phonon scattering and with one isotope of each element, but is held at 0.58 W/(m K).", "By the fitted force constants, the lowest optical mode at Γ is 20 cm⁻¹, moving the atoms mostly perpendicular to c, with 85% of its kinetic energy on Sr (35% on Sr5 and 24% on Sr3) and 15% on O; and the lowest mode of the waves that double the cell, at A, is 10 cm⁻¹, moving the atoms mostly perpendicular to c, with 85% of its kinetic energy on Sr (22% on Sr5 and 21% on Sr3) and 15% on O. Under 40 cm⁻¹ the fit can be off by tens of cm⁻¹, and can hide a weak instability. A mode can be low because its atoms are heavy, so these shares needn't show which atom is held most loosely.", "At 600 K its phonons are strongly damped. Heat then also shifts their frequencies, which is left out, and can change the value by a third or more.", "A separate calculation of its harmonic spectrum, by frozen waves, found no imaginary mode at its own wavevectors.", "The remaining notes are on the crystal's structure and ground state.", "The crystal's relaxation began in space group Cmcm with 32 atoms in the primitive cell, and ended within 0.03 Å of the higher symmetry of space group P6_3/mmc.", "The crystal lies 37 meV per atom above another structure of this formula, a measured one (COD 7200689) in space group Fm-3m."]}, "run_times": {"this_property": ["Drawing of randomly displaced supercells: 3 s on 4 vCPUs (Intel Xeon).", "r²SCAN single point, 48 runs: from 13 s (96 atoms, 4 k-points) to 69 s (160 atoms, 4 k-points) on 16 vCPUs (AMD EPYC), summing to 27 min.", "r²SCAN DFPT permittivity and Born charges with their ground state (32 atoms, 49 k-points, further k-points of its own for the field's response): 66 s on 16 vCPUs (AMD EPYC).", "phono3py and FourPhonon, phonon Boltzmann transport with three-phonon scattering and randomly sampled four-phonon processes, after a fit of force constants to given forces (32 atoms, 147 three-phonon q-points): 10 min on 16 vCPUs (AMD EPYC).", "Together these used 10 vCPU-hours."]}}